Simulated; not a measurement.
{"formula": "Tl3BSe3", "space_group": "P2_1/m", "property": "point defect", "of": {"defect": "Se vacancy", "site": ["Se", "4f", 0.2456, 0.5822, 0.1669]}, "method": {"name": "HSE06 supercell at one k-point, with the atoms held where r²SCAN+rVV10 left them after a search in PBEsol, and corrected for its size", "program": "VASP 6.6.1, with our DFT code for the band gap and the permittivities, our DFT code for the step to the valence-band top, and pydefect 0.10.1 for the correction", "known_error": "Seven anion vacancies' levels were 0.5 eV from measured ones on average. Any check of this hybrid's levels against measurement, here or in the notes, used r²SCAN's step from the supercell's highest filled level to the valence-band top. None was repeated with the hybrid's own step, which is used here. That step is calculated in our DFT code, and is taken to be the same in VASP."}, "notes": ["Charges from +2 to 0 were calculated, in a supercell of 56 atoms whose images lie 12.2 Å apart. There, at one mean-value k-point, away from Γ, VASP relaxed seven defect structures with PBEsol, and then, with r²SCAN+rVV10, the best at each charge that the defect held. A relaxation stops, often at its first step in the second functional, once it is predicted to gain under 4 meV more in the first or 8 meV in the second, and that gain is counted. One that runs out of steps may have up to 50 meV left. The size correction (after Kumagai and Oba) uses a static permittivity of 22 to 32 by axis. Of two sites it is on the one that is lowest at a charge of +2, by 0.03 eV in PBEsol. Its other charges were started only there, and on another site its levels may differ.", "Only the nearest neighbours are listed, so longer bonds may be left out.", "The remaining notes are on the crystal's structure and ground state.", "Without spin–orbit coupling, a narrow gap in r²SCAN+rVV10 of a compound of Sb, Te, Hg or Tl can be too wide as well as too narrow.", "With spin–orbit coupling a gap in r²SCAN+rVV10 is usually too narrow, so it needn't be nearer the real one than the gap without."], "caution": "Some of these results are doubtful; see the notes after them.", "values": {"host_band_gap_eV": 1.23, "stable_charges": [2, 1, 0], "further_charges_may_be_stable": true, "transition_levels": [{"charges": "+2/+1", "above_valence_band_eV": null, "below_conduction_band_eV": null}, {"charges": "+1/0", "above_valence_band_eV": null, "below_conduction_band_eV": null}]}, "structure": {"cell": {"a": 5.546, "b": 10.098, "c": 6.832, "beta": 97.01}, "sites": [["Tl", "2e", 0.1921, 0.25, 0.0201], ["Tl", "4f", 0.2679, 0.5571, 0.6672], ["B", "2e", 0.6071, 0.25, 0.7389], ["Se", "2e", 0.3106, 0.25, 0.5519], ["Se", "4f", 0.2456, 0.5822, 0.1669]], "relaxed_in": "r²SCAN+rVV10", "starting_structure": "a measured one from the Crystallography Open Database"}, "ground_state": {"method": "r²SCAN+rVV10", "program": "our DFT code", "energy_above_hull_meV_per_atom": 0, "magnetic_order": "none"}, "notes_on_the_results": {"notes": ["VASP then ran HSE06 on three of the defect's structures and on the perfect cell, with the atoms held. Those are the states that were stable in r²SCAN or might become so, and the hybrid hasn't tested any other charge. The valence-band top is the perfect cell's highest level, moved by HSE06's own step from its k-point to the true top, and the gap of 1.2 eV is HSE06's by our DFT code. These values leave out spin–orbit coupling, which narrows the ground state's gap by 0.14 eV. The step from the perfect cell's highest filled level to the valence-band top is 0.36 eV, by two HSE06 runs in our DFT code on r²SCAN+rVV10's structures: the perfect supercell at its one k-point, and the crystal's own cell on a k-mesh. Having only one k-point shifts that level, usually downwards through the exact exchange, and counting the step from it cancels that error.", "A carrier is widely spread in the hybrid. In so small a cell its exchange with itself and the size correction then make its level too deep, so that isn't settled.", "As the Fermi level rises through the gap, the defect's charge goes from +2 to +1, then 0. (+2/+1) isn't settled, and came out 1.02 eV above the valence-band top and 0.21 eV below the conduction-band bottom. (+1/0) isn't settled, and came out 1.05 eV above the valence-band top and 0.18 eV below the conduction-band bottom. No negative state was found to be stable in the gap.", "Counting from the valence-band top, the study from r²SCAN+rVV10's energies, in the same gap, has (+2/0) at 0.98 eV.", "At a charge of +2, its nearest B (at first 1.96 Å away) moves about 0.65 Å outwards. At a charge of +1, with one unpaired electron and 43% of the atoms' spin on one B and one Tl, one B atom nearby moves 1.0 Å away from the site, and then has 2 Se at 1.84 Å. At a charge of 0, one Tl atom nearby moves 1.7 Å towards the site, and then has 1 B at 2.69 Å, 2 Se at 2.90 to 3.26 Å and 2 Tl at 3.51 to 3.56 Å.", "At a charge of +1 a carrier has a wide orbital, which in so small a cell gains up to 0.09 eV too much by exchange with itself, so it may be bound that much less.", "No run was made at a negative charge, since the search stops where PBEsol shows no level of the defect's own for more electrons, so such a state isn't ruled out."]}, "run_times": {"this_property": ["Our DFT code, r²SCAN single point (14 atoms, 24 k-points): 13 s on 4 vCPUs (AMD EPYC).", "Our DFT code, r²SCAN single point (14 atoms, 108 k-points): 11 s on 16 vCPUs (AMD EPYC).", "Our DFT code, r²SCAN single point with band energies, 3 runs (14 atoms, 24 k-points): from 10 s (bands at 57 k-points) to 13 s (bands at 78 k-points) on 16 vCPUs (AMD EPYC), summing to 33 s.", "Our DFT code, HSE06 single point with band energies (14 atoms, 40 k-points, bands at 5 k-points): 4.2 min on 16 vCPUs (AMD EPYC).", "Our DFT code, r²SCAN single point with band energies (14 atoms, 72 k-points, bands at 4 k-points): 17 s on 4 vCPUs (AMD EPYC).", "Our DFT code, r²SCAN DFPT Γ-point phonons, permittivity and Born charges with their ground state (14 atoms, 60 k-points, further k-points of its own for the field's response): 2.7 min on 16 vCPUs (AMD EPYC).", "pydefect, finite-size charge corrections, 10 runs: 2 to 4 s each on 4 vCPUs, summing to 28 s.", "Our DFT code, HSE06 single point of the perfect supercell for the step to the valence-band top (56 atoms, 1 k-point): 49 s on 16 vCPUs (Intel Xeon).", "Our DFT code, HSE06 single point with band edges for the step to the valence-band top (14 atoms, 60 k-points): 72 s on 16 vCPUs (Intel Xeon).", "Its runs, timed or not, include those on the perfect crystal, and the semilocal search for the defect's structures."]}}